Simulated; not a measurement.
{"molecule": "WCl6", "what": "How tungsten hexachloride ionises, takes up an electron and breaks into ions, in the gas", "formula": "Cl6W", "about": "Each species is calculated as one molecule in vacuum, in its lowest form found. Molecules are chosen to fill series, and some have never been made.", "series": ["The ions of WCl5X, in the gas", "The ions of WX6, in the gas", "The ions of WH₆₋ₙClₙ, in the gas", "The ions of WF₆₋ₙClₙ, in the gas", "The ions of WClₙ, in the gas", "The ions of WCl₆₋ₙ(OiPr)ₙ, in the gas", "Ions by the loss of Cl from WCl5X, in the gas", "Ions by the loss of X from WCl5X, in the gas", "Ions by the loss of X from WX6, in the gas", "Ions by the loss of Cl from WH₆₋ₙClₙ, in the gas", "Ions by the loss of Cl from WF₆₋ₙClₙ, in the gas", "Ions by the loss of Cl from WClₙ, in the gas", "Ions by the loss of Cl from WCl₆₋ₙ(OiPr)ₙ, in the gas"], "method": {"program": "PySCF 2.15.1, with density fitting. Our own code converges most of its orbitals, by direct minimisation, moves the atoms, and does some of its sums in a faster order.", "structures": "Relaxed in ωB97X-D3(BJ) and def2-TZVP (def2-SVP on C and H past 12 atoms), with core potentials beyond Kr, and with diffuse s and p functions for an anion. Differences of its forces gave the harmonic vibrations. Hirshfeld's charges and spins rest on spherical, spin-restricted Hartree–Fock atoms in their ground configurations, with fractional fillings.", "search": "A neutral's shapes, conformers and spins were searched with the learned potential OrbMol-v2, and then with DFT. Each ion was relaxed in its likely spins, first in def2-SVP, from the neutral's structure, from forms that the potential proposed and, with up to 8 atoms, from stretched and bent ones. It's the lowest form that any start reached, even if its bonds changed. Other isomers weren't searched for, and may lie lower.", "energies": "Differences of single points on those structures, with all electrons and scalar relativity (X2C), in x2c-TZVPPall with diffuse s, p and d functions (on H, x2c-TZVPall with a diffuse s). Each electronic state is the lowest found in ωB97X-D3(BJ), and the other methods start from it. Open shells are unrestricted, and so is a singlet where that was found to lower it. The main method is ωB97M-V, whose VV10 term is added after convergence, and B2GP-PLYP is a double hybrid. Each species has the spin that is lowest in ωB97M-V, unless all three other functionals put another lower. PBE0, and r²SCAN more so, tend to spread a hole or an extra electron too widely, which makes such ions too stable. An anion counts only if it holds its electron, in ωB97M-V and at its own structure, since the energy of one that doesn't depends on the basis.", "CCSD(T)": "On BHandHLYP's determinant of the same state, in x2c-QZVPPall with diffuse s to f functions (on H, x2c-TZVPPall with diffuse s and p). The empty orbitals are cut to the natural ones with fillings over about 10⁻⁴, and MP2 adds the rest. The valence is correlated, with the outer core of groups 1 to 12 and the filled d shell of groups 13 and 14. It isn't extrapolated to a complete basis.", "shared_terms": "Every method's value includes the same spin–orbit shift, from two-component X2C with Boettger's screening, in a split-valence basis, with 30% exact and 70% non-collinear Slater exchange, whose spin part is scaled where a transition metal's spin would otherwise change. In tests that scaling itself lowered a state by up to 0.14 eV (2% of an ionisation energy), and which states had it isn't recorded. The shift can also miss much of a degenerate level's lowering, which matters most in small radicals of heavy metals. Adiabatic values and thresholds are for 0 K, with the same unscaled zero-point energies. Vertical ones have none. An affinity is positive where the anion lies below the neutral.", "neutrals_whose_search_was_refined_in_PBE0-D3(BJ)_in_dft": ["WCl6", "WCl5"]}, "checks_against_measurements": ["On 24 measured vertical ionisation energies of transition metals' compounds (d⁰ and d¹⁰ halides and oxides, metallocenes and two carbonyls), ωB97M-V is off by a mean of 0.22 eV (2.3%), which passes the limit of 5% that was set beforehand, as do its trends. It had no case like this one, so this counts as unchecked.", "On 23 measured adiabatic ionisation energies of transition metals' compounds (small oxides, carbonyls, Cp compounds and three monofluorides), ωB97M-V is off by a mean of 0.22 eV (2.9%), which passes the limit of 5% that was set beforehand, as do its trends. It had no case like this one, so this counts as unchecked.", "On 36 measured adiabatic electron affinities of transition metals' compounds (mostly oxides and carbonyls, with only two halides), ωB97M-V is off by a mean of 0.20 eV (9.8%), which passes the limit of 12% that was set beforehand, as do its trends. It had no case like this one, so this counts as unchecked.", "On 14 measured vertical detachment energies (two thirds of them of metal halides' closed-shell anions), ωB97M-V is off by a mean of 0.13 eV (2.7%), but that is too few to judge. It gave no value for 1 more. Its mean signed error is -2.0%, and its largest is 0.22 eV. Its differences between related molecules are 17% off, and 5 of the 5 that are clearly not zero have the right sign. The other methods' mean errors are PBE0-D3(BJ) 11.1% on 14, r²SCAN-D4 15.0% on 14, B2GP-PLYP-D3(BJ) 5.4% on 14, CCSD(T) 1.2% on 14.", "On 16 measured thresholds of dissociative ionisation (of halomethanes, three hydrides and three carbonyls), ωB97M-V is off by a mean of 0.25 eV (2.1%), which passes the limit of 3% that was set beforehand, as do its trends. It had no case like this one, so this counts as unchecked.", "Vertical affinities and the other thresholds have no check of their own."], "check_of_the_search": "120 of these molecules, of up to 25 atoms, were drawn at random and calculated again from other starts, with twice the search. Of 63 main-group ones, 59 kept their ionisation energies and adiabatic affinity within 0.05 eV (about 0.5% of an ionisation energy), and in 1 a value changed by over 0.2 eV or only one search found the ion. Of 57 with a transition metal, 54 kept their ionisation energies and adiabatic affinity within 0.05 eV (about 0.5% of an ionisation energy), and in none a value changed by over 0.2 eV or only one search found the ion.", "check_in_a_second_code": "Psi4 1.11 repeated ωB97M-V's single points for 56 small molecules drawn at random, from its own first guess and with no search for the electronic state. Of 99 adiabatic ionisation energies and affinities, 88 agree within 0.02 eV (about 0.2% of an ionisation energy, or 1% of an affinity), and 9 differ by over 0.1 eV. In 8 of those Psi4's total energies are the higher, as they would be if it stopped in a higher state. The median difference is 0.3 meV. ", "doubts": ["Some of these results are doubtful; see the notes after them."], "ionisation": {"vertical_ionisation_energy": {"eV": {"ωB97M-V": 11.26, "PBE0-D3(BJ)": 10.8, "r²SCAN-D4": 10.53, "B2GP-PLYP-D3(BJ)": 11.09, "CCSD(T)": 11.06}, "agreement": "They agree on its sign, and span 0.73 eV (6% of ωB97M-V's).", "of_which_eV": {"spin–orbit": -0.03}}, "adiabatic_ionisation_energy": {"eV": {"ωB97M-V": 10.16, "PBE0-D3(BJ)": 10.06, "r²SCAN-D4": 10.06, "B2GP-PLYP-D3(BJ)": 10.13, "CCSD(T)": 10.2}, "agreement": "They agree on its sign, and span 0.14 eV (1% of ωB97M-V's).", "of_which_eV": {"zero-point": 0.01, "spin–orbit": -0.01}}, "the_ion's_relaxation_from_the_neutral's_structure_in_ωB97M-V_eV": -1.12, "the_orbital_that_is_emptied_in_ωB97M-V": {"percent_on": {"Cl 3p": 100}, "rms_radius_Å": 2.2, "without_that_electron_it_is_a": "doublet"}}, "attachment": {"vertical_electron_affinity": {"eV": {"ωB97M-V": 4.21, "PBE0-D3(BJ)": 3.85, "r²SCAN-D4": 3.58, "B2GP-PLYP-D3(BJ)": 3.72, "CCSD(T)": 3.94}, "agreement": "They agree on its sign, and span 0.63 eV (15% of ωB97M-V's).", "of_which_eV": {"spin–orbit": 0.14}}, "adiabatic_electron_affinity": {"eV": {"ωB97M-V": 4.44, "PBE0-D3(BJ)": 4.06, "r²SCAN-D4": 3.84, "B2GP-PLYP-D3(BJ)": 3.96, "CCSD(T)": 4.19}, "agreement": "They agree on its sign, and span 0.60 eV (14% of ωB97M-V's).", "of_which_eV": {"zero-point": 0.03, "spin–orbit": 0.13}}, "anion's_vertical_detachment_energy": {"eV": {"ωB97M-V": 4.58, "PBE0-D3(BJ)": 4.18, "r²SCAN-D4": 3.88, "B2GP-PLYP-D3(BJ)": 4.01, "CCSD(T)": 4.25}, "agreement": "They agree on its sign, and span 0.70 eV (15% of ωB97M-V's).", "of_which_eV": {"spin–orbit": 0.14}}, "the_ion's_relaxation_from_the_neutral's_structure_in_ωB97M-V_eV": -0.21, "the_extra_electron's_orbital_in_the_relaxed_anion_in_ωB97M-V": {"percent_on": {"W 5d": 62, "Cl 3p": 35}, "rms_radius_Å": 1.8, "without_that_electron_it_is_a": "singlet"}}, "breaking": {"a_threshold_is": "The least energy that an electron has to bring, for two parts at rest in their lowest forms. An ion can appear later than that, since no barrier or rate of breaking is calculated, and attachment happens only at the molecule's resonances, which aren't calculated either. A negative threshold means that the step gives out energy. To break a bond into neutrals or an ion pair, an electron usually has to excite the molecule first, which can take several eV more than the energy given. Only the breaks that are listed were calculated, and another, such as one within a ligand or the loss of H2 or HX, may need less.", "breaks": [{"parts": [{"species": "WCl5", "name": "tungsten pentachloride", "spins": {"WCl5": "doublet", "WCl5⁺": "singlet", "WCl5⁻": "triplet"}, "in_ωB97M-V_eV": {"adiabatic ionisation energy": 8.82, "adiabatic electron affinity": 3.58}}, {"species": "Cl", "name": "chlorine atom", "spins": {"Cl": "doublet", "Cl⁺": "triplet", "Cl⁻": "singlet"}, "in_ωB97M-V_eV": {"adiabatic ionisation energy": 12.99, "adiabatic electron affinity": 3.59}}], "thresholds": [{"bond dissociation energy at 0 K": "WCl6 → WCl5 + Cl", "eV": {"ωB97M-V": 1.86, "PBE0-D3(BJ)": 2.18, "r²SCAN-D4": 2.46, "B2GP-PLYP-D3(BJ)": 2.31, "CCSD(T)": 2.06}, "agreement": "They agree on its sign, and span 0.60 eV (32% of ωB97M-V's).", "of_which_eV": {"zero-point": -0.04, "spin–orbit": -0.18}}, {"dissociative ionisation": "e⁻ + WCl6 → WCl5⁺ + Cl + 2 e⁻", "eV": {"ωB97M-V": 10.68, "PBE0-D3(BJ)": 10.72, "r²SCAN-D4": 10.79, "B2GP-PLYP-D3(BJ)": 10.71, "CCSD(T)": 10.68}, "agreement": "They agree on its sign, and span 0.11 eV (1% of ωB97M-V's).", "of_which_eV": {"zero-point": -0.02, "spin–orbit": -0.06}, "dissociation_energy_of_WCl6⁺_into_these_in_ωB97M-V_eV": 0.52}, {"dissociative ionisation": "e⁻ + WCl6 → WCl5 + Cl⁺ + 2 e⁻", "eV": {"ωB97M-V": 14.85, "PBE0-D3(BJ)": 15.15, "r²SCAN-D4": 15.48, "B2GP-PLYP-D3(BJ)": 15.2, "CCSD(T)": 14.97}, "agreement": "They agree on its sign, and span 0.63 eV (4% of ωB97M-V's).", "of_which_eV": {"zero-point": -0.04, "spin–orbit": -0.15}, "dissociation_energy_of_WCl6⁺_into_these_in_ωB97M-V_eV": 4.69}, {"dissociative attachment": "e⁻ + WCl6 → WCl5⁻ + Cl", "eV": {"ωB97M-V": -1.72, "PBE0-D3(BJ)": -1.12, "r²SCAN-D4": -0.67, "B2GP-PLYP-D3(BJ)": -0.96, "CCSD(T)": -1.39}, "agreement": "They agree on its sign, and span 1.05 eV (61% of ωB97M-V's).", "of_which_eV": {"zero-point": -0.06, "spin–orbit": -0.11}, "dissociation_energy_of_WCl6⁻_into_these_in_ωB97M-V_eV": 2.72}, {"dissociative attachment": "e⁻ + WCl6 → WCl5 + Cl⁻", "eV": {"ωB97M-V": -1.73, "PBE0-D3(BJ)": -1.34, "r²SCAN-D4": -1.11, "B2GP-PLYP-D3(BJ)": -1.2, "CCSD(T)": -1.46}, "agreement": "They agree on its sign, and span 0.62 eV (36% of ωB97M-V's).", "of_which_eV": {"zero-point": -0.04, "spin–orbit": -0.14}, "dissociation_energy_of_WCl6⁻_into_these_in_ωB97M-V_eV": 2.72}, {"ion pair": "e⁻ + WCl6 → WCl5⁺ + Cl⁻ + e⁻", "eV": {"ωB97M-V": 7.1, "PBE0-D3(BJ)": 7.2, "r²SCAN-D4": 7.22, "B2GP-PLYP-D3(BJ)": 7.21, "CCSD(T)": 7.16}, "agreement": "They agree on its sign, and span 0.12 eV (2% of ωB97M-V's).", "of_which_eV": {"zero-point": -0.02, "spin–orbit": -0.02}}]}], "notes": ["In ωB97M-V the lowest dissociative ionisation here is e⁻ + WCl6 → WCl5⁺ + Cl + 2 e⁻, at 10.68 eV. It's the lowest in the other methods too.", "In ωB97M-V the lowest dissociative attachment here is e⁻ + WCl6 → WCl5 + Cl⁻, at -1.73 eV. It's the lowest in the other methods too."]}, "structures": [{"species": "WCl6", "spin": "singlet", "in_ωB97X-D3(BJ)": {"parts": [{"part": "W", "count": 1, "Hirshfeld_charge_e": 0.57}, {"part": "Cl", "count": 6, "distances_Å": {"W–Cl": 2.275}, "Hirshfeld_charge_e": -0.1}], "angles_degrees": {"Cl–W–Cl": [90, 180]}, "zero_point_energy_eV": 0.226, "harmonic_wavenumbers_cm⁻¹": "79 80 81 164 165 165 207 207 208 341 341 390 391 391 438", "atoms_Å": "W 0.000 0.000 0.000; Cl -1.549 -1.595 -0.480; Cl 1.519 -1.083 -1.302; Cl 1.552 1.593 0.479; Cl -1.520 1.083 1.302; Cl 0.683 -1.210 1.801; Cl -0.683 1.207 -1.803"}}, {"species": "WCl6⁺", "spin": "doublet", "⟨S²⟩_in_ωB97M-V": 0.76, "starts_relaxed": {"by the learned potential": 16, "by DFT": 6}, "in_ωB97X-D3(BJ)": {"parts": [{"part": "W", "count": 1, "Hirshfeld_charge_e": 0.59, "Hirshfeld_spin": 0.01}, {"part": "Cl", "count": 2, "distances_Å": {"W–Cl": 2.423}, "Hirshfeld_charge_e": 0.09, "Hirshfeld_spin": 0.5}, {"part": "Cl", "count": 2, "distances_Å": {"W–Cl": 2.19}, "Hirshfeld_charge_e": 0.09, "Hirshfeld_spin": 0.0}, {"part": "Cl", "count": 2, "distances_Å": {"W–Cl": 2.23}, "Hirshfeld_charge_e": 0.03, "Hirshfeld_spin": 0.0}], "angles_degrees": {"Cl–W–Cl": [63, 86, 93, 94, 108, 157, 171]}, "zero_point_energy_eV": 0.233, "harmonic_wavenumbers_cm⁻¹": "52 98 119 126 155 172 208 211 237 246 353 416 435 457 469", "atoms_Å": "W 0.000 0.000 0.000; Cl -1.205 -1.921 -0.854; Cl 1.219 -1.496 -1.468; Cl 1.694 1.355 0.298; Cl -1.703 0.768 1.143; Cl 0.650 -1.343 1.657; Cl -0.647 1.044 -1.861"}}, {"species": "WCl6⁻", "spin": "doublet", "⟨S²⟩_in_ωB97M-V": 0.75, "starts_relaxed": {"by the learned potential": 16, "by DFT": 5}, "in_ωB97X-D3(BJ)": {"parts": [{"part": "W", "count": 1, "Hirshfeld_charge_e": 0.43, "Hirshfeld_spin": 0.76}, {"part": "Cl", "count": 4, "distances_Å": {"W–Cl": 2.325}, "Hirshfeld_charge_e": -0.23, "Hirshfeld_spin": 0.03}, {"part": "Cl", "count": 2, "distances_Å": {"W–Cl": 2.338}, "Hirshfeld_charge_e": -0.26, "Hirshfeld_spin": 0.06}], "angles_degrees": {"Cl–W–Cl": [89, 90, 91, 180]}, "zero_point_energy_eV": 0.196, "harmonic_wavenumbers_cm⁻¹": "80 96 102 145 153 154 163 165 174 188 312 339 344 349 394", "atoms_Å": "W 0.000 0.000 0.000; Cl -0.840 0.592 2.086; Cl 2.171 0.433 0.753; Cl 0.841 -0.589 -2.086; Cl 0.181 -2.194 0.731; Cl -0.183 2.194 -0.733; Cl -2.171 -0.433 -0.754"}}], "notes_on_the_results": {"doubts": ["CCSD(T) is unsure, since its triples move it by 0.90 eV for e⁻ + WCl6 → WCl5⁻ + Cl (and over 0.6 eV for 1 more threshold)."]}, "run_times": ["ωB97X-D3(BJ) relaxations of a neutral species, with its vibrations, and its single points in four functionals and with spin–orbit coupling, and its ions at that structure, its Hartree–Fock orbitals and its dipole in small fields, in PySCF, 2 runs (6 to 7 atoms): 1,777 to 2,044 s each on 8 vCPUs (AMD EPYC).", "CCSD(T) in a quadruple-zeta basis, in PySCF, 12 runs (6 to 7 atoms): 465 to 21,508 s each on 32 vCPUs (AMD EPYC, Intel Xeon).", "search over the ions' shapes, conformers and spins, with the learned potential OrbMol-v2, 2 runs (6 to 7 atoms): 21 to 30 s each on 4 vCPUs (AMD EPYC).", "ωB97X-D3(BJ) relaxations of a cation, with its vibrations, and its single points in four functionals and with spin–orbit coupling, in PySCF, 2 runs (6 to 7 atoms): 1,019 to 1,916 s each on 8 vCPUs (AMD EPYC).", "ωB97X-D3(BJ) relaxations of an anion, with its vibrations, and its single points in four functionals and with spin–orbit coupling, in PySCF, 2 runs (6 to 7 atoms): 2,133 to 2,728 s each on 8 vCPUs (AMD EPYC).", "ωB97X-D3(BJ) relaxations of a neutral species, with its vibrations, and its single points in four functionals and with spin–orbit coupling, and its ions at that structure, its Hartree–Fock orbitals and its dipole in small fields, in PySCF (1 atoms): 20 s on 4 vCPUs (AMD EPYC).", "CCSD(T) in a quadruple-zeta basis, in PySCF, 3 runs (1 atoms): 6 to 10 s each on 4 vCPUs (AMD EPYC).", "ωB97X-D3(BJ) relaxations of a cation, with its vibrations, and its single points in four functionals and with spin–orbit coupling, in PySCF (1 atoms): 14 s on 4 vCPUs (AMD EPYC).", "ωB97X-D3(BJ) relaxations of an anion, with its vibrations, and its single points in four functionals and with spin–orbit coupling, in PySCF (1 atoms): 13 s on 4 vCPUs (AMD EPYC)."]}